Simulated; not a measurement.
{"formula": "Nb2PdSe4S2", "space_group": "C2/m", "property": "Bader charges", "method": {"name": "r²SCAN+rVV10, with Bader's analysis of the density", "program": "our DFT code", "known_error": "In our tests on over 100 crystals, our DFT code's and VASP's mean charges of an element differed by 0.01 e in the median, and by about 0.3 e at most, in perchlorates, where our DFT code's match a calculation with all the electrons."}, "notes": ["A Bader charge is not an oxidation state: in a salt it's usually smaller, and in an alloy it also counts how the atoms share the space.", "Our own script averages the atoms' charges, and gives any maximum of the density on a bond between two like atoms of a non-metal or metalloid to those atoms.", "Electrons between the atoms, as in an electride, count as an atom's unless the density has a maximum there."], "values": {"mean_charges_e": {"Pd": 0.11, "Nb": 1.79, "Se": -0.52, "S": -0.81}, "mean_basin_volumes_Å3": {"Pd": 18.4, "Nb": 12.4, "Se": 25.5, "S": 23.9}}, "structure": {"cell": {"a": 12.508, "b": 3.358, "c": 10.316, "beta": 116.9}, "sites": [["Pd", "2a", 0, 0, 0], ["Nb", "4i", 0.3153, 0, 0.7023], ["Se", "4i", 0.0079, 0, 0.2423], ["Se", "4i", 0.2194, 0, 0.1271], ["S", "4i", 0.3325, 0, 0.4598]], "relaxed_in": "r²SCAN+rVV10", "starting_structure": "a calculated one from the Open Quantum Materials Database"}, "ground_state": {"method": "r²SCAN+rVV10", "program": "our DFT code", "energy_above_hull_meV_per_atom": 7, "magnetic_order": "none"}, "run_times": {"this_property": ["Our DFT code, r²SCAN+rVV10 single point with Bader charges (9 atoms, 432 k-points): 24 s on 16 vCPUs (Intel Xeon)."]}}